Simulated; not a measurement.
{"formula": "Ba2Sr3Mg2", "space_group": "Cmmm", "property": "Bader charges", "method": {"name": "r²SCAN, with Bader's analysis of the density", "program": "our DFT code", "known_error": "In our tests on over 100 crystals, our DFT code's and VASP's mean charges of an element differed by 0.01 e in the median, and by about 0.3 e at most, in perchlorates, where our DFT code's match a calculation with all the electrons."}, "notes": ["Sites are numbered by element in the order of the structure's list, and are given only where an element's atoms differ by 0.05 e or more.", "A Bader charge is not an oxidation state: in a salt it's usually smaller, and in an alloy it also counts how the atoms share the space.", "Our own script averages the atoms' charges, and gives any maximum of the density on a bond between two like atoms of a non-metal or metalloid to those atoms.", "Electrons between the atoms, as in an electride, count as an atom's unless the density has a maximum there."], "values": {"mean_charges_e": {"Ba": 0.65, "Sr": 0.6, "Mg": -1.54}, "charges_of_unlike_sites_e": {"Sr1": 0.0, "Sr2": 0.9}, "mean_basin_volumes_Å3": {"Ba": 49.0, "Sr": 41.4, "Mg": 59.2}}, "structure": {"cell": {"a": 4.3, "b": 37.405, "c": 4.233}, "sites": [["Ba", "4i", 0, 0.1968, 0], ["Sr", "2c", 0.5, 0, 0.5], ["Sr", "4i", 0, 0.0836, 0], ["Mg", "4j", 0, 0.3634, 0.5]], "relaxed_in": "r²SCAN", "starting_structure": "a calculated one from the Alexandria database"}, "ground_state": {"method": "r²SCAN", "program": "our DFT code", "energy_above_hull_meV_per_atom": 51, "magnetic_order": "none"}, "run_times": {"this_property": ["Our DFT code, r²SCAN single point with Bader charges (7 atoms, 256 k-points): 27 s on 4 vCPUs (AMD EPYC)."]}}